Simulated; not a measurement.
{"formula": "TiGeO4", "space_group": "Cmmm", "property": "point defect", "of": {"defect": "Nd on Ti's site"}, "method": {"name": "HSE06 supercell at one k-point, with the atoms held where r²SCAN left them after a search in PBEsol, and corrected for its size, with the 4f electrons of Nd held in the core, as many as Nd³⁺ has", "program": "VASP 6.6.1, with our DFT code for the band gap and the permittivities, and pydefect 0.10.1 for the correction", "known_error": "This sort of defect wasn't checked systematically, but donors' levels deeper than 0.1 eV were 0.3 eV from measured ones on average, and anion vacancies' 0.5 eV; any level at which the 4f shell of Nd gains or loses an electron is missing, and so is any charge that needs one."}, "notes": ["Charges from +1 to −1 were calculated, in a supercell of 78 atoms whose images lie 9.5 Å apart. There, at one mean-value k-point, away from Γ, VASP relaxed ten defect structures with PBEsol, and then, with r²SCAN, the best at each charge that the defect held. A relaxation stops, often at its first step in the second functional, once it is predicted to gain under 4 meV more in the first or 8 meV in the second, and that gain is counted. One that runs out of steps may have up to 50 meV left. The size correction (after Kumagai and Oba) uses a static permittivity of 23 to 109 by axis.", "The 4f electrons of Nd are held in the core, so any band edge, level or trapping that they would bring is left out.", "This Nd has no valence electron left to give once the defect's charge is −1, so at +1 the further holes are on the host's atoms. Only the nearest neighbours are listed, so longer bonds may be left out.", "In such a compound of Ti, HSE06's gap may be too wide as well as too narrow, and the levels' depths err with it.", "The remaining notes are on the crystal's structure and ground state.", "The gap in r²SCAN is typically 20 to 30% too narrow, by our tests."], "caution": "Some of these results are doubtful; see the notes after them.", "structure": {"cell": {"a": 6.384, "b": 6.42, "c": 2.894}, "sites": [["Ti", "2a", 0, 0, 0], ["Ge", "2c", 0.5, 0, 0.5], ["O", "4h", 0.2002, 0, 0.5], ["O", "4i", 0, 0.3098, 0]], "relaxed_in": "r²SCAN", "starting_structure": "a calculated one, made by putting other elements into a structure from the Materials Project or the Crystallography Open Database and relaxing it with the learned potential PET-OMat"}, "values": {"host_band_gap_eV": 2.9, "stable_charges": [1, -1], "transition_levels": [{"charges": "+1/-1", "above_valence_band_eV": 0.59, "below_conduction_band_eV": 2.31}]}, "ground_state": {"method": "r²SCAN", "program": "our DFT code", "energy_above_hull_meV_per_atom": 15, "magnetic_order": "none"}, "notes_on_the_results": {"notes": ["VASP then ran HSE06 on three of the defect's structures and on the perfect cell, with the atoms held. Those are the states that were stable in r²SCAN or might become so, and the hybrid hasn't tested any other charge. The valence-band top is the perfect cell's highest level, moved by r²SCAN's step from its k-point to the true top, and the gap of 2.9 eV is HSE06's by our DFT code.", "As the Fermi level rises through the gap, the defect's charge goes from +1 to −1. (+1/−1) lies 0.59 eV above the valence-band top and 2.31 eV below the conduction-band bottom. It takes more than one electron at once (negative U), and there the charge 0 lies 0.26 eV higher.", "Counting from the valence-band top, the study from r²SCAN's energies, in the same gap, has (+1/−1) at 0.53 eV.", "At a charge of −1, it has 6 O at 2.16 to 2.36 Å, where Ti had 6 O at 1.93 to 1.99 Å, and lies 0.4 Å off the site. At a charge of +1, it has 6 O at 2.17 to 2.44 Å, where Ti had 6 O at 1.93 to 1.99 Å, and lies 0.6 Å off the site, and one O atom has moved 1.0 Å away from the defect's site, and two O have formed a bond of 1.49 Å.", "At a charge of +1, HSE06 leaves a force of 0.9 eV/Å, net of any in the perfect cell, on an atom, so that state might gain up to some tenths of an eV by relaxing."]}, "run_times": {"this_property": ["Our DFT code, r²SCAN single point (6 atoms, 144 k-points): 5 s on 4 vCPUs (Intel Xeon 6975P-C).", "Our DFT code, HSE06 single point with band energies (6 atoms, 200 k-points, bands at 1 k-point): 20 s on 16 vCPUs (Intel Xeon).", "Our DFT code, r²SCAN single point with band energies (6 atoms, 432 k-points, bands at 4 k-points): 5 s on 4 vCPUs (AMD EPYC 9R45).", "Our DFT code, r²SCAN DFPT Γ-point phonons, permittivity and Born charges with their ground state (6 atoms, 252 k-points, further k-points of its own for the field's response): 43 s on 4 vCPUs (Intel Xeon 6975P-C).", "Our DFT code, r²SCAN DFPT Γ-point phonons with their ground state (6 atoms, 1,000 k-points): 91 s on 4 vCPUs (Intel Xeon Platinum 8488C).", "pydefect, finite-size charge corrections, 19 runs: 2 to 4 s each on 4 vCPUs, summing to 50 s.", "Its runs, timed or not, include those on the perfect crystal, and the semilocal search for the defect's structures."]}}